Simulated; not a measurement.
{"formula": "Zr2(AsO4)2(SO4)", "space_group": "Cc", "property": "relaxed structure and formation energy", "method": {"name": "r²SCAN", "program": "dft", "known_error": "On oxides and halides in our tests, it missed measured formation enthalpies by 0.07 eV per atom and volumes by 1% on average. Its competing phases and elements may have used one too. Put on one zero, their energies agreed within 0.13 meV per atom in nine of ten, but about one magnetic run in fifty ended in another state."}, "notes": ["A learned potential took the relaxation's first steps, and DFT finished it. No distortion of lower symmetry was looked for, except any that an order of spins or orbitals brings, so the crystal may be unstable against one.", "The hull is built from a list of measured and predicted phases of these elements, in the same method. Most of those were relaxed by a learned potential and then loosely by DFT, which in a few left the potential's cell as it was.", "In our tests the cohesive energies of 22 transition metals missed by 0.4 eV per atom on average, and a compound carries its elements' errors in proportion.", "A label such as Zr1 counts that element's sites, in the structure's order.", "Our list of phases has no other structure of this formula, so none was compared.", "The gap in r²SCAN is typically 20 to 30% too narrow, by our tests."], "values": {"formation_energy_eV_per_atom": -2.221, "energy_above_hull_meV_per_atom": 0, "cohesive_energy_eV_per_atom": 5.41, "band_gap_eV": 5.25, "gap_is_direct": false, "least_direct_gap_eV": 5.27, "density_g_per_cm3": 3.28, "volume_Å3_per_atom": 16.57, "magnetic_order": "none", "dimensions_of_bonding": 3, "is_polar": true, "nearest_neighbours_Å": {"S–O": 1.47, "As–O": 1.67, "Zr–O": 2.01}, "neighbours": {"Zr1 and Zr2": "6 O at 2.01 to 2.26 Å [ZrO₆ octahedron, uneven bonds, angles 84 to 95°]", "As1 and As2": "4 O at 1.67 to 1.68 Å [AsO₄ tetrahedron]", "S": "4 O (3 at 1.47 and 1 at 1.48 Å)", "O1, O2, O4, O5, O6, O7, O8 and O9": "1 As at 1.67 to 1.68 Å and 1 Zr at 2.01 to 2.05 Å (As–O–Zr 144 to 167°)", "O3, O10, O11 and O12": "1 S at 1.47 to 1.48 Å and 1 Zr at 2.14 to 2.26 Å (S–O–Zr 150 to 162°)"}, "lowest_mixture_of_other_formulas": [{"formula": "Zr2O(AsO4)2", "space_group": "C2/m", "share_of_atoms": 0.382, "formation_energy_eV_per_atom": -2.461, "structure_is_by_analogy": true}, {"formula": "Zr(SO4)2", "space_group": "Pnma", "share_of_atoms": 0.324, "formation_energy_eV_per_atom": -2.044, "structure_is_from": "the Materials Project"}, {"formula": "ZrAs2O7", "space_group": "P2_1/c", "share_of_atoms": 0.294, "formation_energy_eV_per_atom": -2.053, "structure_is_by_analogy": true}], "energy_above_that_mixture_meV_per_atom": -15}, "structure": {"cell": {"a": 15.837, "b": 9.092, "c": 9.525, "beta": 124.76}, "sites": [["Zr", "4a", 0, 0.2485, 0], ["Zr", "4a", 0.2227, 0.2493, 0.6481], ["As", "4a", 0.1065, 0.032, 0.8182], ["As", "4a", 0.253, 0.3945, 0.3323], ["S", "4a", 0.4692, 0.1085, 0.8229], ["O", "4a", 0.0233, 0.0709, 0.1476], ["O", "4a", 0.0377, 0.1417, 0.8588], ["O", "4a", 0.0625, 0.3224, 0.4693], ["O", "4a", 0.1433, 0.3247, 0.1662], ["O", "4a", 0.1772, 0.1351, 0.7772], ["O", "4a", 0.1857, 0.0751, 0.486], ["O", "4a", 0.2591, 0.3742, 0.5121], ["O", "4a", 0.2568, 0.4256, 0.8017], ["O", "4a", 0.3484, 0.3028, 0.3446], ["O", "4a", 0.3789, 0.1775, 0.8056], ["O", "4a", 0.4684, 0.0496, 0.3555], ["O", "4a", 0.4634, 0.1274, 0.6647]], "relaxed_in": "r²SCAN", "before_relaxation": {"source": "a guess, made by putting other elements into another crystal's structure, and relaxing or resizing it with learned potentials", "space_group": "Cc", "cell": {"a": 15.846, "b": 9.111, "c": 9.496, "beta": 124.46}, "sites": [["Zr", "4a", 0, 0.249, 0], ["Zr", "4a", 0.2206, 0.2488, 0.6496], ["As", "4a", 0.1057, 0.0338, 0.8203], ["As", "4a", 0.2503, 0.3928, 0.3282], ["S", "4a", 0.4698, 0.1114, 0.828], ["O", "4a", 0.028, 0.0712, 0.1487], ["O", "4a", 0.0313, 0.1431, 0.8489], ["O", "4a", 0.0597, 0.3187, 0.4785], ["O", "4a", 0.145, 0.3221, 0.1558], ["O", "4a", 0.1804, 0.1367, 0.7879], ["O", "4a", 0.181, 0.0711, 0.492], ["O", "4a", 0.2479, 0.3714, 0.5006], ["O", "4a", 0.2561, 0.4272, 0.801], ["O", "4a", 0.3493, 0.3018, 0.3529], ["O", "4a", 0.3769, 0.1816, 0.7998], ["O", "4a", 0.467, 0.0461, 0.3606], ["O", "4a", 0.4713, 0.1283, 0.6758]]}}, "notes_on_the_results": {"notes": ["Through its 6 O, each Zr shares corners with 4 As and 2 S. Through its 4 O, each As shares corners with 4 Zr. Through its 4 O, S shares corners with 4 Zr.", "The formation energy is relative to ω-Zr (lower in r²SCAN than its usual form), black As (not its usual form), orthorhombic S₈ and O₂ molecules.", "The relaxed crystal is itself among the listed phases, one built by analogy with a form of Zr₂P₂SO₁₂.", "No moments survive from a start with parallel spins.", "The band gap is indirect, from Γ to the zone-boundary point k = (1, 0, 0). The least direct gap lies at the zone-boundary point k = (1, 0, 0). Here k is in the reciprocal axes of the conventional cell."]}, "run_times": {"relaxation_and_ground_state": ["The learned potential PET-MAD, first guess at the structure, which DFT may not use (34 atoms): 17 s on 4 vCPUs (Intel Xeon).", "r²SCAN single point, 2 runs (34 atoms): 20 s (16 k-points, spin-polarised) and 36 s (4×4×4 k-mesh) on 16 vCPUs (AMD EPYC).", "r²SCAN relaxation (34 atoms, 16 k-points, 9 steps): 31 s on 16 vCPUs (AMD EPYC).", "r²SCAN single point with band energies, 3 runs (34 atoms, 16 k-points): from 21 s (bands at 10 k-points) to 52 s (bands at 65 k-points) on 16 vCPUs (AMD EPYC), summing to 1.8 min.", "Together these used 53 vCPU-minutes."]}}